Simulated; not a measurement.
{"formula": "MnRu3", "space_group": "Pmmn", "property": "magnetocrystalline anisotropy and orbital moments", "method": {"name": "r²SCAN with spin–orbit coupling, in the projected form, by second variation, summed by tetrahedra", "program": "dft", "known_error": "On 20 ferromagnetic metals in our tests, given their measured structures and orders, it had the measured easy direction for 16 and the anisotropy constant within a factor of two for 10, but another order can reverse its sign. r²SCAN has no unique form for spins that can tilt. On 60 random magnets with small cells, in the DFT code but with smearing, older PAW data and coarser k-meshes, the spin–orbit part in its multicollinear form, which we trust less, differed from the projected form's by a median of 21%, and had the other sign for 6. In the projected form, second variation came within 10% of self-consistent runs for 56 of the 58 of those that had both."}, "notes": ["The anisotropy is for 0 K, and includes the dipolar energy. We haven't tested the orbital moments against measurements.", "An element's sites are numbered as they come in the structure.", "The remaining notes are on the crystal's structure and ground state.", "r²SCAN can give a metal moments that are too large, or that the real one lacks, and can choose the wrong order."], "caution": "The crystal's structure or ground state is in some doubt; see the notes after the results.", "values": {"anisotropy_constant_MJ_per_m3": 0.51, "anisotropy_energy_meV_per_magnetic_atom": 0.17, "easy_axis": "b", "hard_axis": "a", "direction_is_clear_of_the_k_point_error": true, "orbital_moments_μB": {"spins along b": {"Mn": 0.032, "Ru1": 0.045, "Ru2": 0.014}, "spins along c": {"Mn": 0.03, "Ru1": 0.046, "Ru2": 0.022}}}, "structure": {"origin_choice": 2, "cell": {"a": 4.287, "b": 5.358, "c": 4.67}, "sites": [["Mn", "2a", 0.25, 0.25, 0.1654], ["Ru", "2b", 0.25, 0.75, 0.1627], ["Ru", "4e", 0.25, 0.5009, 0.663]], "relaxed_in": "r²SCAN", "starting_structure": "a calculated one from the Alexandria database"}, "ground_state": {"method": "r²SCAN", "program": "dft", "energy_above_hull_meV_per_atom": 49, "magnetic_order": "antiferromagnetic"}, "notes_on_the_results": {"notes": ["In the calculated order, spins are parallel out to 4.29 Å, and opposed in all of the Mn–Mn pairs at 4.64 Å and in all at 4.67 Å. The real crystal's pattern can be another.", "Spin–orbit coupling is added to the collinear state by second variation. In r²SCAN the spin moments within atomic spheres are Mn ±3.22, Ru1 ±0.72, Ru2 ±0.29 μB. The magnetic atoms are taken to be those of Mn.", "The easiest direction is b. Spins along c cost 0.170 meV per magnetic atom more, and along a, the hardest, 0.730. The barrier between the first two is K = 0.51 MJ/m³, to within about 0.05 from the k-points and how they are summed.", "In meV per magnetic atom, the energy along c less that along b is made of +0.131 from spin–orbit coupling in second variation with smearing, +0.035 from removing the smearing and +0.004 from the dipolar fields between the atoms (without a sample's shape). Half the change in each element's spin–orbit energy is Mn +0.049, Ru +0.048. That splits what two elements cause together equally between them, and would add up to the first part if second order were exact.", "Orbital moments are means over a site's atoms, projected on orthogonalised (Löwdin) atomic orbitals, in second variation, and positive where parallel to the atom's spin.", "The dipolar part is summed over the spin density of the run without spin–orbit coupling. It leaves out each atom's field on itself, taking an atom to be all the points that lie nearest to it.", "In its projected form, r²SCAN sees the spin density only along the direction that is being tested, so a tilt of the spins away from that direction has no exchange field.", "The finest k-mesh has 5,832 points. The directions' energies are summed on it by tetrahedra, which have no smearing but converge more slowly with the k-mesh. The density, the spin and orbital moments and the elements' shares have a Gaussian smearing of 0.1 eV. The PAW data and the cutoff, of 528 eV, are the defaults of the DFT code.", "The remaining notes are on the crystal's structure and ground state.", "Another structure of this formula, one from the Materials Project in space group P6_3/mmc, lies 14 meV per atom below the crystal.", "The ground state leaves out spin–orbit coupling, which is strong on Ru, and can change or remove the moments, and with them the order and any gap."]}, "run_times": {"this_property": ["r²SCAN single point (16 atoms, 216 k-points, spin-polarised): 80 s on 8 vCPUs (Intel Xeon).", "NumPy and SciPy, dipolar sum over the spin density: 5 s on 8 vCPUs (Intel Xeon).", "r²SCAN single point with force-theorem magnetic anisotropy, continued from the converged state, 2 runs (16 atoms, 216 k-points, spin-polarised): 7.7 min (1,728-point k-mesh for the non-self-consistent bands) and 18 min (5,832-point k-mesh for the non-self-consistent bands) on 8 vCPUs (Intel Xeon).", "Together these used 3.6 vCPU-hours."]}}